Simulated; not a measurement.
{"formula": "Cs2Na2P2S6", "space_group": "C2/m", "property": "spin–orbit splittings at the band edges", "method": {"name": "r²SCAN with spin–orbit coupling", "program": "dft", "known_error": "In our tests on 11 semiconductors with no atom heavier than tellurium, r²SCAN's split-off energies were typically 5% under the measured ones (in Carrier and Wei, arXiv:cond-mat/0403409), while its gaps are usually too narrow, and its spin splittings have had only one test against measurement (Sakano et al., arXiv:1205.3005)."}, "notes": ["The bands, and so the gap, were made self-consistent with spin–orbit coupling, with no atom moved.", "The crystal has an inversion, which with time reversal keeps every level twofold, so no band's spins are split.", "Coordinates of k are in the reciprocal axes of the conventional cell.", "The remaining notes are on the crystal's structure and ground state.", "The gap in r²SCAN+rVV10 is typically 20 to 30% too narrow, by our tests."], "structure": {"cell": {"a": 12.521, "b": 7.409, "c": 7.813, "beta": 98.24}, "sites": [["Cs", "4i", 0.16, 0, 0.3733], ["Na", "4g", 0, 0.2911, 0], ["P", "4i", 0.4815, 0, 0.353], ["S", "4i", 0.3747, 0, 0.7411], ["S", "8j", 0.1024, 0.2704, 0.7145]], "relaxed_in": "r²SCAN+rVV10", "starting_structure": "a calculated one from the Alexandria database"}, "values": {"r²SCAN_gap_without_the_coupling_eV": 2.79, "r²SCAN_gap_with_the_coupling_eV": 2.79, "valence_top_at": "Γ", "conduction_bottom_at": "zone-boundary point k = (0, 0, 0.5)", "valence_spin_splitting_meV": 0, "valence_spin_splitting_coefficient_α_eV_Å": 0, "conduction_spin_splitting_meV": 0, "conduction_spin_splitting_coefficient_α_eV_Å": 0}, "ground_state": {"method": "r²SCAN+rVV10", "program": "dft", "energy_above_hull_meV_per_atom": 64, "magnetic_order": "none"}, "notes_on_the_results": {"notes": ["Without the coupling, neither edge is a threefold level that lies clear of the other bands, so no split-off energy is given."]}, "run_times": {"this_property": ["r²SCAN single point, 2 runs (12 atoms): 11 s (30 k-points) and 23 s (5×5×5 k-mesh) on 4 vCPUs (Intel Xeon).", "r²SCAN single point with band energies (12 atoms, 30 k-points, bands at 75 k-points): 9 s on 16 vCPUs (Intel Xeon).", "r²SCAN single point with band energies (12 atoms, 30 k-points, bands at 25 k-points): 22 s on 4 vCPUs (Intel Xeon).", "r²SCAN+SOC single point with band energies (12 atoms, 30 k-points, with a search for the band edges over many further k-points): 18 s on 16 vCPUs (Intel Xeon).", "Together these used 11 vCPU-minutes."]}}